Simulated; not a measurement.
{"formula": "Ca3Y", "space_group": "P-6m2", "property": "magnetic ground state among collinear orders", "method": {"name": "r²SCAN", "program": "dft", "known_error": "On metals with no moment on V to Ni or in an f shell in our tests, it told rightly whether a magnet has a net moment or is an antiferromagnet in 4 of 7, gave moments to 7 of 18 that have no magnetic order, and made weak magnets' moments several times too large. Its competing phases and elements may have used any of our builds. Put on one zero, their energies agreed within 0.13 meV per atom in nine of ten, but about one magnetic run in fifty ended in another state."}, "notes": ["The moments are spins alone, and a site's is that within a sphere whose radius is about 0.4 of its atom's shortest bond.", "r²SCAN can give a metal moments that are too large, or that the real one lacks, and can choose the wrong order."], "caution": "Some of these results are doubtful; see the notes after them.", "values": {"magnetic_order": "antiferromagnetic", "kind_of_order_is_decided_in_this_method": true, "net_moment_μB_per_formula_unit": 0.0, "site_moments_μB": {"Y": [0.27, -0.27]}, "list_of_orders": [{"order": "the ground state's order (spins opposed in none of the Y–Y pairs at 3.81 Å, none at 6.60 Å and all at 12.70 Å)", "energy_meV_per_magnetic_atom": -18.6}, {"order": "parallel spins (0.5 μB on Y)", "energy_meV_per_magnetic_atom": 0}, {"order": "spins opposed in 2/3 of the Y–Y pairs at 3.81 Å, 2/3 at 6.60 Å and all at 12.70 Å", "energy_meV_per_magnetic_atom": 60}, {"order": "spins opposed in 2/3 of the Y–Y pairs at 3.81 Å, 1/3 at 6.60 Å and all at 12.70 Å", "energy_meV_per_magnetic_atom": 70}]}, "structure": {"cell": {"a": 3.803, "c": 12.733}, "sites": [["Ca", "1a", 0, 0, 0], ["Ca", "2h", "1/3", "2/3", 0.2587], ["Y", "1b", 0, 0, 0.5]], "relaxed_in": "r²SCAN", "starting_structure": "a calculated one from the Alexandria database"}, "ground_state": {"method": "r²SCAN", "program": "dft", "energy_above_hull_meV_per_atom": 53}, "notes_on_the_results": {"notes": ["By their coarse meshes of k-points, the list's energies can be several meV off.", "Another structure of this formula, one from Alexandria in space group P4/nmm, lies 16 meV per atom below the crystal.", "Spins are parallel out to 11.41 Å, and opposed in all of the Y–Y pairs at 12.73 Å and in none at 13.17 Å. The spins form alternating (001) layers, 12.7 Å apart.", "This is the lowest state found from six collinear starts. The list's distances and energies, per Y, are from rougher runs with fewer k-points, on the structure relaxed from parallel spins. With the two compared states relaxed and with the full k-points, this state lies 17.9 meV per Y below parallel spins. The list leaves out the state without moments, which lies at +149."]}}